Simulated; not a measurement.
{"formula": "K3LuCl6", "space_group": "R-3", "property": "effective masses", "method": {"name": "r²SCAN+rVV10 without spin–orbit coupling or phonons, as the bare bands' conductivity masses, averaged over each edge's carriers at 300 K", "program": "The DFT code and BoltzTraP2 26.3.1", "known_error": "We have no test on bands as narrow as its holes', whose masses depend strongly on the functional, and whose real carriers often hop as small polarons, while in our tests the electrons' masses of 12 semiconductors were 8% off HSE06's."}, "notes": ["A carrier's mass is the harmonic mean over directions.", "The distance to the next band is the least at one k-point, among the states within 0.1 eV of the edge.", "A density-of-states mass gives the effective density of states at 300 K, and can lie under the conductivity mass where a band isn't parabolic.", "The remaining notes are on the crystal's structure and ground state.", "The gap of a halide in r²SCAN+rVV10 is typically 25 to 35% too narrow, by our tests."], "structure": {"cell": {"a": 7.732, "c": 17.858}, "sites": [["K", "3a", 0, 0, 0], ["K", "6c", 0, 0, 0.2733], ["Lu", "3b", 0, 0, 0.5], ["Cl", "18f", 0.0402, 0.2892, 0.584]], "relaxed_in": "r²SCAN+rVV10", "starting_structure": "a calculated one from the Alexandria database"}, "values": {"electron_mass_mₑ": 0.53, "electron_masses_by_direction_mₑ": {"in the ab plane": 0.49, "along c": 0.65}, "electron_density_of_states_mass_mₑ": 0.52, "effective_density_of_conduction_states_at_300_K_per_cm3": 9.4e+18, "conduction_bottom_at": "Γ", "distance_to_the_next_conduction_band_eV": 0.41, "hole_mass_mₑ": 5.1, "hole_masses_by_direction_mₑ": {"in the ab plane": 7.8, "along c": 3.0}, "hole_density_of_states_mass_mₑ": 4.3, "effective_density_of_valence_states_at_300_K_per_cm3": 2.2e+20, "valence_top_at": "Γ", "distance_to_the_next_valence_band_eV": 0.01}, "ground_state": {"method": "r²SCAN+rVV10", "program": "dft", "energy_above_hull_meV_per_atom": 25, "magnetic_order": "none"}, "notes_on_the_results": {"notes": ["The remaining notes are on the crystal's structure and ground state.", "The crystal lies 25 meV per atom above another structure of this formula, one built by analogy with a form of K₃TmCl₆, in space group P2_1/c."]}, "run_times": {"this_property": ["r²SCAN+rVV10 single point with band energies (10 atoms, 3×3×3 k-mesh, bands at 30 k-points): 16 s on 4 vCPUs (Intel Xeon).", "r²SCAN+rVV10 single point with band energies, 4 runs (10 atoms, 3×3×3 k-mesh): from 7 s (bands at 214 k-points) to 13 s (bands at 320 k-points) on 16 vCPUs, summing to 37 s.", "BoltzTraP2, band interpolation and Boltzmann transport (10 atoms, 9 bands, 368 irreducible k-points): 5 s on 4 vCPUs (Intel Xeon).", "Together these used 11 vCPU-minutes."]}}